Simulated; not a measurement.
{"formula": "HgInAsSe", "space_group": "R3m", "property": "point defect", "of": {"defect": "N on Se's site"}, "method": {"name": "HSE06 supercell at one k-point, with the atoms held where r²SCAN+rVV10 left them after a search in PBEsol, and corrected for its size", "program": "VASP 6.6.1, with our DFT code for the band gap and the permittivities, and pydefect 0.10.1 for the correction", "known_error": "Only two deep acceptors' levels were checked, which were 0.06 and 0.13 eV deeper than measured; those tests had no host whose gap r²SCAN closes."}, "notes": ["Charges from +1 to −1 were calculated, in a supercell of 48 atoms whose images lie 11.4 Å apart. There, at one mean-value k-point, away from Γ, VASP relaxed ten defect structures with PBEsol, and then, with r²SCAN+rVV10, the best at each charge that the defect held. A relaxation stops, often at its first step in the second functional, once it is predicted to gain under 4 meV more in the first or 8 meV in the second, and that gain is counted. One that runs out of steps may have up to 50 meV left. The size correction (after Kumagai and Oba) uses a static permittivity of 16.0 to 18.5 by axis, from our DFT code's perturbation theory with r²SCAN. That functional gives this crystal next to no gap, so the permittivity is a rough one, from a coarse k-mesh that avoids the points of high symmetry.", "A shallow level's depth isn't the hybrid's own, since the model takes its mass and permittivity from the study in r²SCAN."], "caution": "Some of these results are doubtful; see the notes after them.", "values": {"host_band_gap_eV": 0.2, "stable_charges": [0, -1], "transition_levels": [{"charges": "0/-1", "above_valence_band_eV": 0.02, "below_conduction_band_eV": 0.18, "kind": "shallow acceptor"}]}, "structure": {"cell": {"a": 4.311, "c": 21.274}, "sites": [["Hg", "3a", 0, 0, 0], ["In", "3a", 0, 0, 0.4926], ["As", "3a", 0, 0, 0.1207], ["Se", "3a", 0, 0, 0.6159]], "relaxed_in": "r²SCAN+rVV10", "starting_structure": "a calculated one, made by putting other elements into a structure from the Materials Project or the Crystallography Open Database and relaxing it with the learned potential PET-OMat"}, "ground_state": {"method": "r²SCAN+rVV10", "program": "our DFT code", "energy_above_hull_meV_per_atom": 24, "magnetic_order": "none"}, "notes_on_the_results": {"notes": ["VASP then ran HSE06 on two of the defect's structures and on the perfect cell, with the atoms held. Those are the states that were stable in r²SCAN or might become so, and the hybrid hasn't tested any other charge. The valence-band top is the perfect cell's highest level, moved by r²SCAN's step from its k-point to the true top, and the gap of 0.2 eV is HSE06's by our DFT code. Spin–orbit coupling is left out, and may narrow that gap by up to a few tenths of an eV.", "As the Fermi level rises through the gap, the defect's charge goes from 0 to −1. (0/−1) is shallow: no deeper state of its hole was found, and a hydrogen-like model with a calculated band mass of 0.55 free-electron masses binds it by roughly 0.024 eV. No positive state was found to be stable in the gap.", "Counting from the valence-band top, the study from r²SCAN+rVV10's energies, in the same gap, has (0/−1) shallow, about 0.024 eV from the valence-band top by a hydrogen-like model.", "At a charge of −1, it has 1 In at 2.15 Å and 3 Hg at 2.25 Å, where Se had 1 In at 2.62 Å and 3 Hg at 2.71 Å.", "In HSE06 some of the charge is in a band at a charge of 0, so that state is left out.", "These further numbers aren't settled. A state at a charge of 0 isn't counted, since some of the charge is in a band. If it is counted, then by HSE06's own states, at 0 and −1, (0/−1) lies 0.01 eV above the valence-band top. The energy of so spread a hole depends on the cell. At its one k-point, the perfect crystal's highest filled level lies 0.18 eV below the valence-band top, and the hole gains up to 0.10 eV by exchange with itself.", "With so narrow a gap in r²SCAN the bands are far from parabolic, so the band mass is rough, and so is a shallow level's depth. Only the nearest neighbours are listed, so longer bonds may be left out.", "In r²SCAN+rVV10 the crystal's bands meet or nearly do, so its step to the valence-band top is rough.", "The remaining notes are on the crystal's structure and ground state.", "The ground state's bands, in r²SCAN+rVV10, touch or overlap only slightly, and that functional can close a real gap."]}, "run_times": {"this_property": ["Our DFT code, r²SCAN single point, 2 runs (4 atoms): 4 s (108 k-points) and 31 s (2,048 k-points) on 4 vCPUs (AMD EPYC).", "Our DFT code, r²SCAN single point with band energies, 2 runs (4 atoms, 500 k-points): 13 s (bands at 3 k-points) and 22 s (bands at 213 k-points) on 4 vCPUs (AMD EPYC).", "Our DFT code, r²SCAN single point with band energies (4 atoms, 500 k-points, bands at 663 k-points): 14 s on 16 vCPUs (AMD EPYC).", "Our DFT code, HSE06 single point (4 atoms, 196 k-points): 37 s on 16 vCPUs (AMD EPYC).", "Our DFT code, HSE06 single point with band energies, 2 runs (4 atoms, 196 k-points, bands at 3 k-points): 47 to 57 s each on 16 vCPUs (AMD EPYC).", "Our DFT code, r²SCAN single point with band energies (4 atoms, 196 k-points, bands at 4 k-points): 4 s on 4 vCPUs (AMD EPYC).", "Our DFT code, r²SCAN DFPT permittivity and Born charges with their ground state (4 atoms, 64 k-points): 82 s on 4 vCPUs (AMD EPYC).", "Our DFT code, r²SCAN DFPT Γ-point phonons with their ground state (4 atoms, 64 k-points): 3.2 min on 4 vCPUs (AMD EPYC).", "pydefect, finite-size charge corrections, 10 runs: 1 to 4 s each on 4 vCPUs (AMD EPYC), summing to 27 s.", "Its runs, timed or not, include those on the perfect crystal, and the semilocal search for the defect's structures."]}}